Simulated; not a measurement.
{"formula": "EuP6N12H4", "space_group": "Fmm2", "property": "relaxed structure and formation energy", "method": {"name": "r²SCAN", "program": "dft", "known_error": "On compounds other than oxides and halides in our tests, it missed measured formation enthalpies by 0.06 eV per atom and volumes by 1.6% on average. Its competing phases and elements may have used any of our builds. Put on one zero, their energies agreed within 0.13 meV per atom in nine of ten, but about one magnetic run in fifty ended in another state."}, "notes": ["A learned potential took the relaxation's first steps, and DFT finished it. No distortion of lower symmetry was looked for, except any that an order of spins or orbitals brings, so the crystal may be unstable against one.", "The hull is built from a list of measured and predicted phases of these elements, in the same method. Most of those were relaxed by a learned potential and then loosely by DFT, which in a few left the potential's cell as it was.", "A label such as P1 counts that element's sites, in the structure's order.", "Our list of phases has no other structure of this formula, so none was compared.", "r²SCAN can make the volume of a compound of divalent Eu 5% too small.", "r²SCAN can choose the wrong magnetic order, or give one to a crystal that really has none."], "caution": "Some of these results are doubtful; see the notes after them.", "structure": {"cell": {"a": 8.69, "b": 22.871, "c": 4.94}, "sites": [["Eu", "4a", 0, 0, 0.0049], ["P", "8c", 0, 0.2143, 0.4459], ["P", "16e", 0.1634, 0.0973, 0.4945], ["N", "8c", 0, 0.0715, 0.5856], ["N", "8c", 0, 0.2283, 0.1267], ["N", "16e", 0.1483, 0.1711, 0.5212], ["N", "16e", 0.1985, 0.0774, 0.1877], ["H", "16e", 0.247, 0.1911, 0.0089]], "relaxed_in": "r²SCAN", "before_relaxation": {"source": "a guess, made by putting other elements into another crystal's structure, and relaxing or resizing it with learned potentials", "space_group": "Fmm2", "cell": {"a": 8.657, "b": 22.771, "c": 4.931}, "sites": [["Eu", "4a", 0, 0, 0], ["P", "8c", 0, 0.214, 0.45], ["P", "16e", 0.1634, 0.0969, 0.4902], ["N", "8c", 0, 0.0704, 0.5824], ["N", "8c", 0, 0.229, 0.1317], ["N", "16e", 0.1485, 0.1704, 0.5212], ["N", "16e", 0.1973, 0.0764, 0.182], ["H", "16e", 0.2464, 0.1906, 0.0193]]}}, "values": {"formation_energy_eV_per_atom": -0.674, "energy_above_hull_meV_per_atom": 0, "cohesive_energy_eV_per_atom": 4.56, "band_gap_eV": 0.95, "gap_is_direct": false, "least_direct_gap_eV": 0.99, "density_g_per_cm3": 3.45, "volume_Å3_per_atom": 10.67, "magnetic_order": "ferromagnetic", "kind_of_order_is_decided_in_this_method": false, "net_moment_μB_per_formula_unit": 7.0, "dimensions_of_bonding": 3, "is_polar": true, "nearest_neighbours_Å": {"N–H": 1.02, "P–N": 1.59, "Eu–N": 2.63}, "neighbours": {"Eu": "6 N (4 at 2.63 and 2 at 2.64 Å) [EuN₆ trigonal prism; 2 more N at 3.30 Å]", "P1 and P2": "4 N at 1.59 to 1.70 Å", "N1 and N4": "2 P at 1.60 to 1.61 Å (125 to 129° apart) and 1 Eu at 2.63 to 2.64 Å", "N2": "2 P at 1.59 and 1.61 Å (136° apart)", "N3": "1 H at 1.02 Å and 2 P at 1.67 and 1.70 Å (P–N–P 129°)", "H": "1 N at 1.02 Å, facing 1 N at 2.38 Å (N–H···N 162°)"}, "lowest_mixture_of_other_formulas": [{"formula": "PN2H", "space_group": "P2_12_12_1", "share_of_atoms": 0.696, "formation_energy_eV_per_atom": -0.476, "structure_is_from": "the Materials Project"}, {"formula": "EuP2N4", "space_group": "Ama2", "share_of_atoms": 0.304, "formation_energy_eV_per_atom": -1.012, "structure_is_from": "our own calculations"}], "energy_above_that_mixture_meV_per_atom": -35}, "notes_on_the_results": {"notes": ["The lowest orders that were compared lie within 1 meV per magnetic atom of each other, so in this method the crystal would order only below about 10 K, if at all, unless other pairs of spins couple more strongly.", "Through its 6 N, Eu shares corners with 12 P. Through its 4 N, P1 shares corners with 4 P (P–N–P 129 to 136°). Through its 4 N, P2 shares corners with 3 Eu and 4 P (P–N–P 125 to 129°).", "The formation energy is relative to distorted bcc Eu (antiferromagnetic in r²SCAN), black P (measured enthalpies usually start from red P or else from white P, which lies higher), N₂ molecules and H₂ molecules.", "The relaxed crystal is itself among the listed phases, one built by analogy with a form of SrP₆N₁₂H₄.", "The magnetic order is undecided, since the lowest states are too close to rank with confidence.", "The band gap runs from the top of the valence bands at the zone-boundary point k = (0, 1, 0) in the majority spin to the bottom of the conduction bands at the zone-boundary point k = (0, 1, 0) in the other. The least direct gap within one spin lies at the zone-boundary point k = (0, 1, 0). r²SCAN puts europium's filled 4f states too high, so the real gap may be much wider than r²SCAN's. Here k is in the reciprocal axes of the conventional cell."]}, "run_times": {"relaxation_and_ground_state": ["The learned potential PET-OMat, first guess at the structure, which DFT may not use (23 atoms): 13 s on 4 vCPUs (AMD EPYC).", "r²SCAN single point, 4 runs (23 atoms, spin-polarised): from 19 s (75 k-points, light settings) to 35 s (36 k-points) on 4 vCPUs, summing to 94 s.", "r²SCAN single point, 8 runs (spin-polarised): from 10 s (46 atoms, 30 k-points, light settings) to 83 s (46 atoms, 120 k-points) on 16 vCPUs, summing to 3.7 min.", "r²SCAN relaxation (23 atoms, 80 k-points, spin-polarised, 8 steps): 16 s on 16 vCPUs (AMD EPYC).", "r²SCAN single point with band energies, 2 runs (23 atoms, 240 k-points, spin-polarised): 18 s (bands at 11 k-points) and 32 s (bands at 111 k-points) on 16 vCPUs (AMD EPYC).", "Together these used 84 vCPU-minutes."]}}